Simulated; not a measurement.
{"formula": "BiCuOSe", "space_group": "P4/nmm", "property": "core-level shift in X-ray photoemission", "of": {"line": "Cu 2p", "reference": "copper, in space group 225"}, "method": {"name": "r²SCAN without spin–orbit coupling, with a core electron taken out of one atom in a supercell of 64 atoms, and the valence electrons relaxed (ΔSCF). Our own script subtracts the reference crystal's result", "program": "VASP 6.6.1, with our DFT code and pydefect 0.10.1 for a charged supercell's images", "known_error": "In our tests on 16 lines of oxides with a gap, 11 shifts were 0.4 to 1.5 eV above the measured ones, by 1.1 on average, and the others, which were Ti's and those of the narrow-gap Bi₂O₂Se, were up to 0.8 below them."}, "notes": ["The hole leaves the supercell charged. The screening part includes a correction of +0.16 eV for its periodic images, with the electrons' permittivity of 11.7 to 13.5 that our DFT code gives in r²SCAN.", "Counted from the valence band's top, as the known error's measurements of such crystals are too, a shift tells as much of that top as of the atom's charge. Counted from the Fermi level, as most spectra are, the line would lie higher by up to that top's real distance from the conduction band. The top is r²SCAN's, whose error differs between kinds of state, so a small shift between two crystals with unlike tops may be the functional's.", "A positive shift is a higher binding energy than the reference's. The initial-state part is from the level's depth in the ground state, and the screening part is positive where the hole is screened less well than in the reference. Satellites, vibrations and surfaces are left out.", "The level's depth is from the crystal's own cell, and the screening part from two runs of the supercell with the same settings, with the hole and without. There the hole's atom is a species of its own, and the others may have softer PAW files.", "The reference was calculated at its measured structure.", "The remaining notes are on the crystal's structure and ground state.", "The ground state's two gaps alone don't show whether spin–orbit coupling has inverted the bands.", "r²SCAN puts Cu's and Ag's filled d levels too high, so such a compound's gap is typically 0.6 to 1.1 eV too narrow, and can close.", "With spin–orbit coupling a gap in r²SCAN is usually too narrow, unless the bands are inverted, so it needn't be nearer the real one than the gap without."], "values": {"binding_energy_from_the_valence_band_top_eV": 932.3, "binding_energy_shift_eV": -0.4, "initial_state_part_eV": -1.31, "screening_part_eV": 0.91, "counted_from": "the valence band's top", "reference_counted_from": "the Fermi level"}, "structure": {"origin_choice": 2, "cell": {"a": 3.916, "c": 9.035}, "sites": [["Bi", "2c", 0.25, 0.25, 0.3612], ["Cu", "2a", 0.75, 0.25, 0], ["O", "2b", 0.75, 0.25, 0.5], ["Se", "2c", 0.25, 0.25, 0.8276]], "relaxed_in": "r²SCAN", "starting_structure": "a calculated one from the Materials Project"}, "ground_state": {"method": "r²SCAN", "program": "our DFT code", "energy_above_hull_meV_per_atom": 0, "magnetic_order": "none"}, "run_times": {"this_property": ["Our DFT code, r²SCAN DFPT permittivity and Born charges with their ground state (8 atoms, 256 k-points, 1,014-point k-mesh for the density and further k-points of its own for the field's response): 49 s on 16 vCPUs (AMD EPYC).", "pydefect, image-charge correction: 2 s on 4 vCPUs (Intel Xeon).", "Its runs, timed or not, include those on its reference."]}}